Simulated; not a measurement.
{"formula": "EuAsO2Br", "space_group": "P2_1/m", "property": "relaxed structure and formation energy", "method": {"name": "r²SCAN", "program": "dft", "known_error": "On oxides and halides in our tests, it missed measured formation enthalpies by 0.07 eV per atom and volumes by 1% on average. Its competing phases and elements may have used any of our builds. Put on one zero, their energies agreed within 0.13 meV per atom in nine of ten, but about one magnetic run in fifty ended in another state."}, "notes": ["A learned potential took the relaxation's first steps, and DFT finished it. No distortion of lower symmetry was looked for, except any that an order of spins or orbitals brings, so the crystal may be unstable against one.", "The hull is built from a list of measured and predicted phases of these elements, in the same method. Most of those were relaxed by a learned potential and then loosely by DFT, which in a few left the potential's cell as it was.", "A label such as O1 counts that element's sites, in the structure's order.", "Our list of phases has no other structure of this formula, so none was compared.", "r²SCAN can make the volume of a compound of divalent Eu 5% too small.", "r²SCAN can choose the wrong magnetic order, or give one to a crystal that really has none."], "caution": "Some of these results are doubtful; see the notes after them.", "structure": {"cell": {"a": 7.112, "b": 4.164, "c": 7.175, "beta": 103.66}, "sites": [["Eu", "2e", 0.1945, 0.25, 0.4242], ["As", "2e", 0.1254, 0.25, 0.9141], ["O", "2e", 0.9511, 0.25, 0.0668], ["O", "2e", 0.9873, 0.25, 0.6755], ["Br", "2e", 0.5727, 0.25, 0.2934]], "relaxed_in": "r²SCAN", "before_relaxation": {"source": "a calculated one from the Open Quantum Materials Database", "space_group": "P2_1/m", "cell": {"a": 6.867, "b": 4.102, "c": 7.136, "beta": 104.71}, "sites": [["Eu", "2e", 0.1882, 0.25, 0.4241], ["As", "2e", 0.1343, 0.25, 0.9114], ["O", "2e", 0.9537, 0.25, 0.0728], ["O", "2e", 0.9867, 0.25, 0.6653], ["Br", "2e", 0.5671, 0.25, 0.2906]]}}, "values": {"formation_energy_eV_per_atom": -2.013, "energy_above_hull_meV_per_atom": 78, "cohesive_energy_eV_per_atom": 4.43, "band_gap_eV": 0.55, "gap_is_direct": false, "least_direct_gap_eV": 0.58, "density_g_per_cm3": 5.45, "volume_Å3_per_atom": 20.65, "magnetic_order": "ferromagnetic", "kind_of_order_is_decided_in_this_method": false, "net_moment_μB_per_formula_unit": 7.0, "dimensions_of_bonding": 3, "is_polar": false, "nearest_neighbours_Å": {"As–O": 1.76, "Eu–O": 2.47, "Eu–Br": 3.05}, "neighbours": {"Eu": "4 O (2 at 2.47, 1 at 2.58 and 1 at 2.73 Å) and 3 Br (1 at 3.05 and 2 at 3.10 Å)", "As": "4 O (1 at 1.76, 1 at 1.84 and 2 at 2.16 Å, the nearest two 106° apart)", "O1": "3 As (1 at 1.84 and 2 at 2.16 Å) and 1 Eu at 2.73 Å", "O2": "1 As at 1.76 Å and 3 Eu (2 at 2.47 and 1 at 2.58 Å)", "Br": "3 Eu (1 at 3.05 and 2 at 3.10 Å)"}, "shortest_distances_of_other_pairs_Å": {"Eu–Eu": 3.82}, "lowest_mixture_of_other_formulas": [{"formula": "Eu2As2O7", "space_group": "P1", "share_of_atoms": 0.629, "formation_energy_eV_per_atom": -2.333, "structure_is_by_analogy": true}, {"formula": "Eu2Br5", "space_group": "P2_1/m", "share_of_atoms": 0.2, "formation_energy_eV_per_atom": -2.125, "structure_is_by_analogy": true}, {"formula": "EuBr2", "space_group": "P4/n", "share_of_atoms": 0.086, "formation_energy_eV_per_atom": -2.324, "structure_is_from": "the Materials Project"}, {"formula": "As", "share_of_atoms": 0.086}], "energy_above_that_mixture_meV_per_atom": 78}, "notes_on_the_results": {"notes": ["Through its 4 O and 3 Br, Eu shares edges with 6 Eu and 2 As, and corners with 2 As. Through its 4 O, As shares edges with 2 Eu and 2 As, and corners with 2 Eu and 2 As (As–O–As 148°).", "The formation energy is relative to distorted bcc Eu (antiferromagnetic in r²SCAN), black As (not its usual form), O₂ molecules and solid Br₂.", "The relaxed crystal is itself among the listed phases, one from OQMD.", "The magnetic order is undecided, since the lowest states are too close to rank with confidence.", "The band gap is indirect, from a point near k = (0, 0.24, 0.5) to a point near k = (0.39, 0.36, −0.59). Both edges of the gap belong to the majority spin. The least direct gap within one spin lies at a point near k = (0.39, 0.36, −0.59). r²SCAN puts europium's filled 4f states too high, so the real gap may be much wider than r²SCAN's. Here k is in the reciprocal axes of the conventional cell."]}, "run_times": {"relaxation_and_ground_state": ["The learned potential PET-OMat, first guess at the structure, which DFT may not use (10 atoms): 8 s on 4 vCPUs (AMD EPYC).", "r²SCAN single point, 5 runs (10 atoms, spin-polarised): from 21 s (48 k-points) to 39 s (96 k-points, light settings) on 4 vCPUs (Intel Xeon), summing to 2.5 min.", "r²SCAN single point, 15 runs (spin-polarised): from 6 s (20 atoms, 48 k-points, light settings) to 25 s (40 atoms, 24 k-points, light settings) on 16 vCPUs, summing to 3.3 min.", "r²SCAN relaxation (10 atoms, 80 k-points, spin-polarised, 6 steps): 20 s on 16 vCPUs (Intel Xeon).", "r²SCAN single point with band energies, 3 runs (10 atoms, 224 k-points, spin-polarised): from 13 s (bands at 194 k-points) to 21 s (bands at 15 k-points) on 16 vCPUs, summing to 52 s.", "Together these used 82 vCPU-minutes."]}}